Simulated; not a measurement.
{"formula": "RbTiBr3", "space_group": "P-1", "property": "lattice thermal conductivity", "of": {"temperature_K": 600}, "method": {"name": "the phonons' Boltzmann equation by relaxation times, with three-phonon and isotope scattering but none by spins, and wave-like tunnelling between branches, on forces from r²SCAN+U+rVV10", "program": "The DFT code and phono3py 4.13, with our own scripts for the force constants", "known_error": "In our tests near 300 K, some in PBEsol, crystals that were too anharmonic for this method or had imaginary modes came out at 0.3 to 4 times the measured value."}, "notes": ["The crystal is taken as perfectly ordered, and any mixing of its elements on one kind of site, as in a solid solution, would usually lower the conductivity, and greatly if their masses differ widely.", "The forces are those of the antiferromagnetic state that was calculated, at 0 K. Heat that the spins carry is left out, and so is their scattering of phonons. That scattering would lower the lattice's part, above all where the spins are disordered. In our test at 300 K, MnF₂, MnO and MnTe, and NiO and Fe₂O₃ with a U, came out at 0.7 to 1.4 times their measured conductivities, but Cr₂O₃ at 3.4 times.", "An element's sites are numbered in the order in which the structure lists them.", "Wavevectors q are in the reciprocal axes of the conventional cell.", "The remaining notes are on the crystal's structure and ground state.", "In our tests on five chlorides and bromides, the gap in r²SCAN with a U was up to 1.5 eV too narrow.", "r²SCAN+U+rVV10 can choose the wrong magnetic order, or give one to a crystal that really has none.", "With a U, an order of the d orbitals can distort a crystal far more than it really does."], "caution": "Some of these results are doubtful; see the notes after them.", "structure": {"cell": {"a": 6.451, "b": 7.447, "c": 7.452, "alpha": 60.03, "beta": 84.05, "gamma": 85.25}, "sites": [["Rb", "2i", 0.2453, 0.3397, 0.3326], ["Ti", "1a", 0, 0, 0], ["Ti", "1d", 0.5, 0, 0], ["Br", "2i", 0.222, 0.8349, 0.3359], ["Br", "2i", 0.237, 0.3357, 0.8322], ["Br", "2i", 0.2905, 0.8312, 0.8318]], "relaxed_in": "r²SCAN+U+rVV10 (U = 1.4 eV on Ti)", "starting_structure": "a calculated one from the Materials Project"}, "values": {"conductivity_W_per_m_K": null}, "ground_state": {"method": "r²SCAN+U+rVV10", "program": "dft", "energy_above_hull_meV_per_atom": 0, "magnetic_order": "antiferromagnetic"}, "notes_on_the_results": {"notes": ["Those differ slightly, which adds to the error of any difference between the runs, and can by itself fail a check.", "The conductivity isn't settled, since the fitted force constants give imaginary phonons, among them a long sound wave of 0.8i cm⁻¹ at q = (1/12, 0, 0) (in the Brillouin zone of P-1), with 65% of its kinetic energy on Br (22% on Br2 and 22% on Br1), 22% on Rb and 13% on Ti, which may be the fit's error or a real instability.", "With the imaginary modes simply left out, phono3py gives 0.38 W/(m K) at 600 K, as a mean over directions, with principal values from 0.22 to 0.69. That is by relaxation times and tunnelling, and without four-phonon scattering. It may be far off, and counts as no value. In our test in DFT, five real crystals with modes of up to 110i cm⁻¹ came out at 0.3 to 1.9 times their measured conductivities.", "In its harmonic spectrum, by frozen waves, a mode at Γ or on the zone's boundary is too soft, beside the calculation's noise, to be sure of its frequency or that it's real.", "The remaining notes are on the crystal's structure and ground state.", "The crystal's relaxation began in space group P6_3/mmc with 10 atoms in the primitive cell, and didn't keep that symmetry."]}, "run_times": {"this_property": ["Drawing of randomly displaced supercells: 2 s on 4 vCPUs (AMD EPYC).", "r²SCAN+U+rVV10 single point, 8 runs (spin-polarised): from 23 min (100 atoms, 1 k-point) to 48 min (80 atoms, 2 k-points) on 16 vCPUs (AMD EPYC), summing to 4.1 h.", "r²SCAN+U+rVV10 single point, 6 runs (100 atoms, spin-polarised): from 30 min (2 k-points) to 69 min (4 k-points) on 32 vCPUs, summing to 4.5 h.", "r²SCAN+U+rVV10 single point, 60 runs (spin-polarised): from 32 s (60 atoms, 2 k-points) to 14 min (100 atoms, 4 k-points) on 16 vCPUs, summing to 3.7 h.", "r²SCAN+U+rVV10 single point, with its SCF unconverged, 6 runs (100 atoms, spin-polarised): from 19 min (2 k-points) to 42 min (4 k-points) on 16 vCPUs (AMD EPYC), summing to 2.5 h.", "PBEsol+U single point, 4 runs (20 atoms, spin-polarised): from 16 s (12 k-points, light settings) to 53 s (18 k-points) on 4 vCPUs (AMD EPYC), summing to 1.9 min.", "PBEsol+U single point (20 atoms, 72 k-points, spin-polarised): 51 s on 16 vCPUs (AMD EPYC).", "PBEsol+U search for the lowest filling of the orbitals, 2 runs (20 atoms, 4 k-points, spin-polarised, light settings): 32 to 89 s each on 4 vCPUs (AMD EPYC).", "PBEsol+U relaxation (20 atoms, 18 k-points, spin-polarised, 6 steps): 27 s on 16 vCPUs (AMD EPYC).", "PBEsol+U single point with band energies, 2 runs (20 atoms, 72 k-points, spin-polarised): 31 s (bands at 37 k-points) and 45 s (bands at 72 k-points) on 16 vCPUs (AMD EPYC).", "PBEsol+U DFPT permittivity and Born charges with their ground state (20 atoms, 18 k-points, further k-points of its own for the field's response, spin-polarised): 2.7 min on 16 vCPUs (AMD EPYC).", "phono3py, harmonic phonons, after a fit of force constants to given forces (10 atoms, 891 q-points): 2.3 min on 16 vCPUs (AMD EPYC).", "phono3py, phonon Boltzmann transport by relaxation times with three-phonon scattering, after a fit of force constants to given forces (10 atoms, 891 q-points): 12 min on 16 vCPUs (AMD EPYC).", "Together these used 312 vCPU-hours."]}}